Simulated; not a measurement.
{"formula": "GdCoO3", "space_group": "Pnma", "property": "effective masses", "method": {"name": "r²SCAN+U without spin–orbit coupling or phonons, as the bare bands' conductivity masses, averaged over each edge's carriers at 300 K", "program": "The DFT code and BoltzTraP2 26.3.1"}, "notes": ["A carrier's mass is the harmonic mean over directions.", "The distance to the next band is the least at one k-point, among the states within 0.1 eV of the edge.", "The masses are averaged over magnetic domains.", "A density-of-states mass is that of one band with both spins which would hold as many carriers.", "Spin–orbit coupling on its heavy atoms can change the masses markedly.", "The moments are held in their order, which a real crystal may have lost at 300 K. Another order, even of nearly the same energy, can halve or double a heavy mass.", "These masses can depend strongly on the U, and with the same U two codes differed by a quarter in one of our tests. Real carriers in such a crystal may hop as small polarons, which are left out.", "Coordinates of k are in the reciprocal axes of the conventional cell.", "The remaining notes are on the crystal's structure and ground state.", "In our tests on oxides, the gap in r²SCAN with a U missed measured ones by 0.5 eV on average, and was about as often too wide as too narrow.", "r²SCAN+U can choose the wrong magnetic order, or give one to a crystal that really has none."], "caution": "Some of these results are doubtful; see the notes after them.", "structure": {"cell": {"a": 5.413, "b": 7.458, "c": 5.245}, "sites": [["Gd", "4c", 0.0578, 0.25, 0.486], ["Co", "4a", 0, 0, 0], ["O", "4c", 0.4785, 0.25, 0.5879], ["O", "8d", 0.2062, 0.546, 0.7026]], "relaxed_in": "r²SCAN+U (U = 2.3 eV on Co)", "starting_structure": "a guess, made by putting other elements into another crystal's structure, and relaxing or resizing it with learned potentials"}, "values": {"electron_mass_mₑ": 1.1, "electron_masses_by_direction_mₑ": {"along c": 0.75, "along a": 0.93, "along b": 4.8}, "electron_density_of_states_mass_mₑ": 0.98, "effective_density_of_conduction_states_at_300_K_per_cm3": 2.4e+19, "conduction_bottom_at": "Γ", "distance_to_the_next_conduction_band_of_its_spin_eV": 0.0, "distance_to_the_conduction_bottom_of_the_other_spin_eV": 0.11, "hole_mass_mₑ": 3.2, "hole_masses_by_direction_mₑ": {"along a": 2.3, "along b": 2.8, "along c": 6.2}, "hole_density_of_states_mass_mₑ": 2.5, "effective_density_of_valence_states_at_300_K_per_cm3": 9.8e+19, "valence_top_at": "Γ", "distance_to_the_next_valence_band_of_its_spin_eV": 0.02, "distance_to_the_valence_top_of_the_other_spin_eV": 0.09}, "ground_state": {"method": "r²SCAN+U", "program": "dft", "energy_above_hull_meV_per_atom": 0, "magnetic_order": "ferrimagnetic", "kind_of_order_is_decided_in_this_method": false}, "notes_on_the_results": {"notes": ["HSE06 puts the valence top at zone-boundary point k = (0.5, 0, 0.5), so the holes' masses may differ from these.", "The gap of these bands, 1.80 eV, is well under HSE06's, 3.02, but HSE06 can overstate the gaps of such compounds, so either may be the nearer.", "The remaining notes are on the crystal's structure and ground state.", "Learned potentials relaxed some other structures of this formula and put them higher, and DFT didn't calculate them, so one may still be lower.", "The magnetic order is undecided, since the lowest states are too close to rank with confidence.", "The gap depends on the order: in r²SCAN+U and on the same k-points, another state, with opposed spins and no net moment, has a gap that is 0.25 eV wider."], "on_the_method": {"known_error": "We have no test on magnets or on bands as narrow as its holes', whose masses depend strongly on the functional and the U, and whose real carriers often hop as small polarons."}}, "run_times": {"this_property": ["r²SCAN+U single point with band energies, 7 runs (20 atoms, 200 k-points, spin-polarised): from 53 s (bands at 160 k-points) to 2.6 min (bands at 78 k-points) on 16 vCPUs, summing to 14 min.", "BoltzTraP2, band interpolation and Boltzmann transport (20 atoms, 20 bands, 603 irreducible k-points): 12 s on 4 vCPUs (Intel Xeon).", "Together these used 3.8 vCPU-hours."]}}